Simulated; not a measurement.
{"formula": "Ca2Pd2Ag", "space_group": "Immm", "property": "surface energy and work function", "of": {"face": "(1 0 1)", "terminations": ["Ag, with Ca at 0.80 Å beneath it as cut", "Ca, with 2 Pd at 1.18 Å beneath it as cut"]}, "method": {"name": "r²SCAN on a slab", "program": "dft", "known_error": "In our r²SCAN tests, work functions were 0.2 eV too low on average and up to 0.7 (37 faces of 16 crystals), and five elements' mean surface energies within 21% of measurement; compounds' are untested."}, "notes": ["The surface stress is rough: in our test on one face of a metal, it went from 0.8 to 1.9 N/m with the mesh and the thickness.", "The cut breaks 14.5 Ca–Ag (3.36 Å), 14.5 Ca–Pd (3.12 Å), 7.2 Pd–Ag (2.73 Å) and 3.6 Ca–Ca (3.41 Å) bonds per nm², for the two new faces together.", "The slab's two sides differ, so its energy and stress are their means, and any pair of numbers is in the order of the terminations.", "The slab is bare and stoichiometric. A learned potential (PET-OMat) chose its cut and starting positions, from which r²SCAN relaxed it, with its middle held. A reconstruction may have been missed, and no other thickness was tried."], "structure": {"cell": {"a": 4.475, "b": 5.787, "c": 8.421}, "sites": [["Ca", "4i", 0, 0, 0.2975], ["Pd", "4g", 0, 0.2689, 0], ["Ag", "2b", 0, 0.5, 0.5]], "relaxed_in": "r²SCAN", "starting_structure": "a calculated one from the Materials Project", "slab": {"atoms": 20, "thickness_A": 15.8, "surface_cell": {"a": 5.58, "b": 5.58, "gamma": 117.5}}}, "values": {"mean_surface_energy_J_per_m2": 0.99, "work_function_eV": [3.45, 2.49], "mean_tensile_surface_stress_averaged_over_directions_N_per_m": 1.3, "outer_atoms_move_out_from_slab_middle_A": [{"Ag": -0.21}, {"Ca": -0.15}]}, "ground_state": {"method": "r²SCAN", "program": "dft", "energy_above_hull_meV_per_atom": 0, "magnetic_order": "none"}, "notes_on_the_results": {"notes": ["Another cut of this face gives 0.97 J/m²."]}, "run_times": {"this_property": ["The learned potential PET-OMat, first guess at the structure, which DFT may not use (5 atoms): 8 s on 4 vCPUs (Intel Xeon).", "The learned potential PET-OMat, screening and relaxations of candidate slabs, 3 runs (at most 112 atoms): from 34 s (1 face) to 78 s (12 faces) on 16 vCPUs, summing to 2.5 min.", "r²SCAN relaxation in a fixed cell, 2 runs (cell with vacuum): 42 s (15 atoms, 81 k-points, 3 steps) and 96 s (20 atoms, 63 k-points, 4 steps) on 4 vCPUs (Intel Xeon).", "r²SCAN single point, 5 runs: from 45 s (15 atoms, 169 k-points, cell with vacuum) to 2.0 min (20 atoms, 130 k-points, cell with vacuum) on 4 vCPUs, summing to 6.2 min.", "r²SCAN relaxation in a fixed cell, 3 runs (cell with vacuum, 4 steps): from 25 s (20 atoms, 49 k-points) to 1.7 min (40 atoms, 28 k-points) on 16 vCPUs, summing to 3.0 min.", "r²SCAN single point, 4 runs: from 25 s (20 atoms, 100 k-points, cell with vacuum) to 64 s (40 atoms, 60 k-points, cell with vacuum) on 16 vCPUs (AMD EPYC), summing to 2.9 min.", "r²SCAN single point (5 atoms, 1,700 k-points): 44 s on 4 vCPUs (Intel Xeon).", "Together these used 2.9 vCPU-hours.", "These runs were for 5 cuts of its faces together."]}}